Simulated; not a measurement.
{"formula": "Zr6MnAl2", "space_group": "P-62m", "property": "magnetic moments under pressure", "method": {"name": "r²SCAN, from cells of slightly less and more volume with the shape and atoms relaxed, at 0 K", "program": "dft", "known_error": "In our tests of r²SCAN on three strongly magnetic metals, the net moment's fall with pressure was within 12% of the measured one in two of them, but three times too small in YFe₂, and in 29 crystals whose d ln m/d ln V was 1 or more, another meta-GGA found no magnetic order in half, and typically differed by a factor of two in the rest."}, "notes": ["The remaining notes are on the crystal's structure and ground state.", "r²SCAN can give a metal moments that are too large, or that the real one lacks, and can choose the wrong order."], "structure": {"cell": {"a": 7.978, "c": 3.378}, "sites": [["Zr", "3f", 0.3894, 0, 0], ["Zr", "3g", 0.7377, 0, 0.5], ["Mn", "1a", 0, 0, 0], ["Al", "2d", "1/3", "2/3", 0.5]], "relaxed_in": "r²SCAN", "starting_structure": "a calculated one from the Alexandria database"}, "values": {"log_moment_slope_with_log_volume": 3.96, "hydrostatic_bulk_modulus_GPa": 87.1}, "ground_state": {"method": "r²SCAN", "program": "dft", "energy_above_hull_meV_per_atom": 60, "magnetic_order": "antiferromagnetic"}, "notes_on_the_results": {"notes": ["With 2% less and more volume (steps of 0.02 in ln V), and the shape and atoms relaxed, in the same magnetic order, the pressure changes by +1.79 and −1.69 GPa, which is a bulk modulus of 87.1 GPa. Each 1% of volume changes a by 0.25% and c by 0.50%.", "The integral of the spin density's size, which is 0.62 μB per atom, changes by −8.28% when squeezed and by +7.56% when stretched, so d ln m/d ln V is 3.96."]}, "run_times": {"this_property": ["r²SCAN relaxation in a fixed cell, 8 runs (18 atoms, 240 k-points, spin-polarised): from 55 s (1 step) to 2.4 min (4 steps) on 16 vCPUs (AMD EPYC), summing to 12 min."]}}